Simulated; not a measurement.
{"formula": "Cu3PSe2S2", "space_group": "Pmn2_1", "property": "point defect", "of": {"defect": "Ni on Cu's site", "site": ["Cu", "4b", 0.2476, 0.3406, 0.4621]}, "method": {"name": "DD-RSH-CAM supercell at one k-point, with the atoms held where r²SCAN left them after a search in PBEsol, and corrected for its size, with a higher spin's energy counted from its closed shell's by a second code", "program": "VASP 6.6.1, with our DFT code for the band gap and the permittivities, our DFT code for the energy of a higher spin against its closed shell, and pydefect 0.10.1 for the correction", "known_error": "Only four levels of V to Ni in semiconductors were checked, which were 0.5 eV from measured ones on average and up to 1.2. None of those checks against measurement had a state whose energy was counted from its closed shell's by a second code, as one is here."}, "notes": ["Where Ni has a partly filled d or f shell, its levels are less sure, since its structures and spins come from semilocal functionals, and a hybrid too can misplace such a shell.", "Only the nearest neighbours are listed, so longer bonds may be left out.", "The remaining notes are on the crystal's structure and ground state.", "r²SCAN puts Cu's and Ag's filled d levels too high, so such a compound's gap is typically 0.6 to 1.1 eV too narrow, and can close."], "caution": "Some of these results are doubtful; see the notes after them.", "values": {"host_band_gap_eV": 1.77, "stable_charges": [1, 0], "transition_levels": [{"charges": "+1/0", "above_valence_band_eV": 1.23, "below_conduction_band_eV": 0.53}]}, "structure": {"cell": {"a": 7.371, "b": 6.509, "c": 6.238}, "sites": [["Cu", "2a", 0, 0.1721, 0], ["Cu", "4b", 0.2476, 0.3406, 0.4621], ["P", "2a", 0, 0.8188, 0.492], ["Se", "2a", 0, 0.1435, 0.6127], ["Se", "2a", 0, 0.8241, 0.1311], ["S", "4b", 0.2348, 0.6623, 0.6016]], "relaxed_in": "r²SCAN", "starting_structure": "a calculated one from the Materials Project"}, "ground_state": {"method": "r²SCAN", "program": "our DFT code", "energy_above_hull_meV_per_atom": 19, "magnetic_order": "none"}, "notes_on_the_results": {"notes": ["Charges from +3 to −1 were calculated, in a supercell of 64 atoms whose images lie 11.6 Å apart. There, at one mean-value k-point, away from Γ, VASP relaxed 25 defect structures with PBEsol, and then, with r²SCAN, the best at each charge that the defect held. A relaxation stops, often at its first step in the second functional, once it is predicted to gain under 4 meV more in the first or 8 meV in the second, and that gain is counted. One that runs out of steps may have up to 50 meV left. The size correction (after Kumagai and Oba) uses a static permittivity of 11.4 to 11.8 by axis. Of two sites it is on the one that is lowest at a charge of +1, by 0.19 eV in PBEsol. Its other charges were started only there, and on another site its levels may differ.", "VASP then ran DD-RSH-CAM on three of the defect's structures and on the perfect cell, with the atoms held. Those are the states that were stable in r²SCAN or might become so, with any other spin that lay lowest in PBEsol but that neither of the two could hold, and the hybrid hasn't tested any other charge. The valence-band top is the perfect cell's highest level, moved by r²SCAN's step from its k-point to the true top, and the gap of 1.8 eV is DD-RSH-CAM's by our DFT code. DD-RSH-CAM's share of exact exchange falls from 100% at short range to 10% at long range, which is the inverse of the crystal's electronic permittivity, and is half way between at 0.4 Å. In our tests DD-RSH-CAM gives Cu₂O its measured gap, but makes those of CuCl, CuBr and CuI 0.5 to 0.8 eV too wide.", "As the Fermi level rises through the gap, the defect's charge goes from +1 to 0. (+1/0) lies 1.23 eV above the valence-band top and 0.53 eV below the conduction-band bottom. No negative state was found to be stable in the gap.", "At a charge of +1, with two unpaired electrons and 89% of the atoms' spin on one Ni, it has 2 S at 2.25 Å and 2 Se at 2.35 Å, where Cu had 2 S at 2.26 Å and 2 Se at 2.39 to 2.42 Å. At a charge of 0, with one unpaired electron and 94% of the atoms' spin on one Ni, it has 2 S at 2.23 Å and 2 Se at 2.34 to 2.37 Å, where Cu had 2 S at 2.26 Å and 2 Se at 2.39 to 2.42 Å.", "Where a closed shell's last filled and first empty orbitals lay close in energy and were at least partly localised, our DFT code relaxed it in r²SCAN both without spin and as a triplet. For the charge of +1, where they lay 0.12 eV apart, the triplet was then relaxed in VASP too, and there it lies 1.34 eV lower than the closed shell once the spread carriers have moved with the band edges (0.22 eV lower before), and so takes its place. Our DFT code then ran DD-RSH-CAM on both spins, each held at its own structure in r²SCAN. The higher spin's energy is VASP's for the closed shell plus our DFT code's difference, and its atoms' spins are our DFT code's, by Hirshfeld's partition. In DD-RSH-CAM the triplet at +1 is 2.11 eV lower than the closed shell, and takes its place. No state with opposed spins and no net moment was sought.", "At a charge of +1, DD-RSH-CAM leaves a force of 0.9 eV/Å, net of any in the perfect cell, on an atom, so that state might gain up to some tenths of an eV by relaxing."]}, "run_times": {"this_property": ["Our DFT code, r²SCAN DFPT permittivity and Born charges with their ground state (16 atoms, 96 k-points, 504-point k-mesh for the density and further k-points of its own for the field's response): 3.9 min on 16 vCPUs (AMD EPYC).", "Our DFT code, RPA@r²SCAN dielectric matrix at one q-point with its ground state (16 atoms, 2 k-points, 1,248 empty bands, 150 eV screening cutoff): 22 s on 16 vCPUs (AMD EPYC).", "Our DFT code, DD-RSH-CAM single point (16 atoms, 54 k-points): 2.1 min on 16 vCPUs (Intel Xeon).", "Our DFT code, DD-RSH-CAM's screened stand-in single point with band energies (16 atoms, 54 k-points, bands at 3 k-points): 4.5 min on 16 vCPUs (Intel Xeon).", "Our DFT code, r²SCAN single point (16 atoms, 36 k-points): 16 s on 4 vCPUs (Intel Xeon Platinum 8488C).", "Our DFT code, HSE06 single point with band energies (16 atoms, 54 k-points, bands at 3 k-points): 4.8 min on 16 vCPUs (Intel Xeon).", "Our DFT code, r²SCAN single point with band energies (16 atoms, 64 k-points, bands at 4 k-points): 5 s on 16 vCPUs (AMD EPYC).", "Our DFT code, r²SCAN DFPT Γ-point phonons, permittivity and Born charges with their ground state (16 atoms, 96 k-points, 504-point k-mesh for the density and further k-points of its own for the field's response): 4.5 min on 16 vCPUs (AMD EPYC).", "pydefect, finite-size charge corrections, 29 runs: 2 to 4 s each on 4 vCPUs, summing to 65 s.", "Our DFT code, r²SCAN relaxation of a supercell's atoms, to compare its spins, 2 runs (64 atoms, 1 k-point): 95 s (2 steps) and 15 min (spin-polarised, 3 steps) on 4 vCPUs (Intel Xeon).", "Our DFT code, DD-RSH-CAM single point of a supercell, to compare its spins, 2 runs (64 atoms, 1 k-point): 5.3 min and 11 min (spin-polarised) on 4 vCPUs (Intel Xeon).", "Its runs, timed or not, include those on the perfect crystal, and the semilocal search for the defect's structures."]}}